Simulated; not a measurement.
{"formula": "Cd2SbAt", "space_group": "I-42d", "property": "relaxed structure and formation energy", "method": {"name": "r²SCAN+rVV10", "program": "our DFT code", "known_error": "On compounds with a large volume per atom in our tests, it missed measured formation enthalpies by 0.06 eV per atom and volumes by 1.7% on average."}, "notes": ["A learned potential took the relaxation's first steps, and DFT finished it. No distortion of lower symmetry was looked for, except any that an order of spins or orbitals brings, so the crystal may be unstable against one.", "The values with spin–orbit coupling rest on a further run, with no atom moved. All the others leave it out. In our tests on six compounds, our DFT code and VASP differed by 0.01 eV per atom on average in the coupling's effect on the formation energy.", "The hull is built from a list of measured and predicted phases of these elements, in the same method. Most of those were relaxed by a learned potential and then loosely by DFT, which in a few left the potential's cell as it was.", "Our list of phases has no other structure of this formula, so none was compared.", "Nearly all the compounds of At from which the hull is built are copies of like elements' compounds, so a missing competing phase is likelier than usual.", "Spin–orbit coupling, left out unless a result names it, is strong in At. In our r²SCAN tests it raised four astatides' formation energies by 0.2 eV per At atom, lowered KAtF₄'s by as much, and narrowed the astatides' gaps by up to 0.9 eV.", "Astatine has no stable isotope, so this crystal is radioactive.", "Its two gaps alone don't show whether spin–orbit coupling has inverted the bands.", "Without spin–orbit coupling, a narrow gap in r²SCAN+rVV10 of a compound of Sb, Te, Hg or Tl can be too wide as well as too narrow.", "With spin–orbit coupling a gap in r²SCAN+rVV10 is usually too narrow, unless the bands are inverted, so it needn't be nearer the real one than the gap without."], "structure": {"cell": {"a": 6.679, "c": 13.741}, "sites": [["Cd", "8d", 0.1956, 0.25, 0.125], ["Sb", "4a", 0, 0, 0], ["At", "4b", 0, 0, 0.5]], "relaxed_in": "r²SCAN+rVV10", "before_relaxation": {"source": "a guess, made by putting other elements into another crystal's structure, with its cell estimated from like compounds, by learned potentials and a fit to DFT's volumes", "space_group": "I-42d", "cell": {"a": 6.711, "c": 13.874}, "sites": [["Cd", "8d", 0.1921, 0.25, 0.125], ["Sb", "4a", 0, 0, 0], ["At", "4b", 0, 0, 0.5]]}}, "values": {"formation_energy_eV_per_atom": -0.205, "energy_above_hull_meV_per_atom": 40, "band_gap_eV": 0.71, "gap_is_direct": false, "least_direct_gap_eV": 0.73, "density_g_per_cm3": 6.03, "volume_Å3_per_atom": 38.31, "magnetic_order": "none", "formation_energy_with_spin_orbit_eV_per_atom": -0.161, "band_gap_with_spin_orbit_eV": 0.29, "least_direct_gap_with_spin_orbit_eV": 0.29, "dimensions_of_bonding": 3, "is_polar": false, "nearest_neighbours_Å": {"Cd–Sb": 2.73, "Cd–At": 3.14}, "neighbours": {"Cd": "2 Sb at 2.73 Å (123° apart) and 2 At at 3.14 Å [CdSb₂At₂ tetrahedron, angles 99 to 123°]", "Sb": "4 Cd at 2.73 Å [tetrahedron, angles 102 to 113°]", "At": "4 Cd at 3.14 Å [AtCd₄ tetrahedron, angles 107 to 114°]"}, "lowest_mixture_of_other_formulas": [{"formula": "Cd4Sb2At3", "space_group": "Pa-3", "share_of_atoms": 0.75, "formation_energy_eV_per_atom": -0.308, "structure_is_by_analogy": true}, {"formula": "CdSb", "space_group": "Pbca", "share_of_atoms": 0.167, "formation_energy_eV_per_atom": -0.082, "structure_is_from": "the Materials Project"}, {"formula": "Cd", "share_of_atoms": 0.083}], "energy_above_that_mixture_meV_per_atom": 40}, "notes_on_the_results": {"notes": ["The formation energy is relative to hcp Cd, rhombohedral Sb and solid At₂ (a calculated form, as the solid has never been made).", "The relaxed crystal is itself among the listed phases, one built by analogy with a form of Cd₂SbI.", "No moments survive from a start with parallel spins.", "The band gap is indirect, from a point near k = (0.19, 0.19, 0) to Γ. At their nearest, the two edges' k-points lie 0.25 Å⁻¹ apart. The least direct gap lies at Γ. Here k is in the reciprocal axes of the conventional cell."]}, "run_times": {"relaxation_and_ground_state": ["The learned potential PET-MAD, first guess at the structure, which DFT may not use (8 atoms): 10 s on 4 vCPUs (Intel Xeon).", "Our DFT code, r²SCAN+rVV10 single point, 3 runs (8 atoms): from 52 s (36 k-points) to 90 s (32 k-points, spin-polarised) on 4 vCPUs (Intel Xeon), summing to 3.3 min.", "Our DFT code, r²SCAN+rVV10 relaxation (8 atoms, 75 k-points, 10 steps): 7.0 min on 4 vCPUs (Intel Xeon).", "Our DFT code, r²SCAN+rVV10 relaxation (8 atoms, 147 k-points, 2 steps): 32 s on 16 vCPUs (Intel Xeon).", "Our DFT code, r²SCAN+rVV10 single point with band energies (8 atoms, 75 k-points, bands at 62 k-points): 30 s on 16 vCPUs (AMD EPYC).", "Our DFT code, r²SCAN+rVV10 single point with band energies (8 atoms, 75 k-points, bands at 12 k-points): 55 s on 4 vCPUs (Intel Xeon).", "Our DFT code, r²SCAN+rVV10+SOC single point with band energies, 2 runs (8 atoms, 36 k-points): 49 s (bands at 8 k-points) and 2.0 min (with a search for the band edges over many further k-points) on 16 vCPUs.", "Together these used 1.8 vCPU-hours."]}}